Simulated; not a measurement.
{"series": "Ions by the loss of Cl from IrCl₃₋ₙBrₙ, in the gas", "what_changes": "the number of Cl ligands that Br replaces, n", "about": "These values are gathered from the members' own records, and the series may have further members that aren't given here. A pair of members is compared in the methods that have both. The methods disagree on it if two put it in opposite orders, each by more than any stated margin, and it's otherwise too close to tell if one is within that margin. Signs are counted likewise. A percentage is null where the mean size is within the margin. Agreement between methods doesn't show that they're right.", "quantities": [{"quantity": "the threshold at 0 K of dissociative attachment, with the electron on what is lost, in eV", "methods_and_checks": ["A threshold is the least energy that an electron has to bring for the parts at rest, with no barrier or resonance calculated, and a negative one means that the step gives out energy. Single points in PySCF, in a triple-zeta basis with diffuse functions (quadruple zeta for CCSD(T)), on ωB97X-D3(BJ) structures, with a shared spin–orbit shift and, unless the value is vertical, zero-point energy. A member may never have been made. Each ion has the lowest form that any start reached. Other isomers weren't searched for, and may lie lower. Thresholds of attachment aren't checked against measurements."], "members": [{"member": "e⁻ + IrCl3 → IrCl2 + Cl⁻", "ωB97M-V": -1.25, "PBE0-D3(BJ)": -0.95, "r²SCAN-D4": -0.84, "B2GP-PLYP-D3(BJ)": -1.02, "CCSD(T)": -1.13}, {"member": "e⁻ + IrCl2Br → IrClBr + Cl⁻", "ωB97M-V": -1.18, "PBE0-D3(BJ)": -0.89, "r²SCAN-D4": -0.79, "B2GP-PLYP-D3(BJ)": -0.92, "CCSD(T)": -1.04}, {"member": "e⁻ + IrClBr2 → IrBr2 + Cl⁻", "ωB97M-V": -1.17, "PBE0-D3(BJ)": -0.88, "r²SCAN-D4": -0.77, "B2GP-PLYP-D3(BJ)": -0.89, "CCSD(T)": -1.03}], "agreement": {"margin": 0.05, "all methods": {"on_each_member's_sign": {"agree": 3, "disagree": 0}, "on_each_pair's_order": {"agree": 1, "disagree": 0, "too_close_to_tell": 2}}, "PBE0-D3(BJ) against ωB97M-V": {"on_each_member's_sign": {"agree": 3, "disagree": 0}, "on_each_pair's_order": {"agree": 2, "disagree": 0, "too_close_to_tell": 1}, "mean_difference": 0.293, "mean_absolute_difference_as_percent_of_the_mean_size": 24.4, "mean_absolute_difference_in_changes_between_members_as_percent_of_their_mean_size": 12.5}, "r²SCAN-D4 against ωB97M-V": {"on_each_member's_sign": {"agree": 3, "disagree": 0}, "on_each_pair's_order": {"agree": 1, "disagree": 0, "too_close_to_tell": 2}, "mean_difference": 0.4, "mean_absolute_difference_as_percent_of_the_mean_size": 33.3, "mean_absolute_difference_in_changes_between_members_as_percent_of_their_mean_size": 25.0}, "B2GP-PLYP-D3(BJ) against ωB97M-V": {"on_each_member's_sign": {"agree": 3, "disagree": 0}, "on_each_pair's_order": {"agree": 2, "disagree": 0, "too_close_to_tell": 1}, "mean_difference": 0.257, "mean_absolute_difference_as_percent_of_the_mean_size": 21.4, "mean_absolute_difference_in_changes_between_members_as_percent_of_their_mean_size": 62.5}, "CCSD(T) against ωB97M-V": {"on_each_member's_sign": {"agree": 3, "disagree": 0}, "on_each_pair's_order": {"agree": 2, "disagree": 0, "too_close_to_tell": 1}, "mean_difference": 0.133, "mean_absolute_difference_as_percent_of_the_mean_size": 11.1, "mean_absolute_difference_in_changes_between_members_as_percent_of_their_mean_size": 25.0}}}, {"quantity": "the threshold at 0 K of dissociative ionisation, in eV", "methods_and_checks": ["A threshold is the least energy that an electron has to bring for the parts at rest, with no barrier or resonance calculated, and a negative one means that the step gives out energy. Single points in PySCF, in a triple-zeta basis with diffuse functions (quadruple zeta for CCSD(T)), on ωB97X-D3(BJ) structures, with a shared spin–orbit shift and, unless the value is vertical, zero-point energy. A member may never have been made. Each ion has the lowest form that any start reached. Other isomers weren't searched for, and may lie lower. The check that follows covers only the members that are marked as within it. On 16 measured thresholds of dissociative ionisation (of halomethanes, three hydrides and three carbonyls), ωB97M-V is off by a mean of 0.25 eV (2.1%), which passes the limit of 3% that was set beforehand, as do its trends."], "members": [{"member": "e⁻ + IrCl3 → IrCl2⁺ + Cl + 2 e⁻", "ωB97M-V": 12.41, "PBE0-D3(BJ)": 12.34, "r²SCAN-D4": 12.45, "B2GP-PLYP-D3(BJ)": 12.38, "CCSD(T)": 12.37}, {"member": "e⁻ + IrCl2Br → IrClBr⁺ + Cl + 2 e⁻", "note": "The triplet of IrClBr⁺ lies too close to its quintet to be sure of its spin.", "ωB97M-V": 12.32, "PBE0-D3(BJ)": 12.22, "r²SCAN-D4": 12.32, "B2GP-PLYP-D3(BJ)": 12.27, "CCSD(T)": 12.28}, {"member": "e⁻ + IrClBr2 → IrBr2⁺ + Cl + 2 e⁻", "note": "The triplet of IrBr2⁺ lies too close to its quintet to be sure of its spin.", "ωB97M-V": 12.17, "PBE0-D3(BJ)": 12.08, "r²SCAN-D4": 12.18, "B2GP-PLYP-D3(BJ)": 12.12, "CCSD(T)": 12.15}], "agreement": {"margin": 0.05, "all methods": {"on_each_member's_sign": {"agree": 3, "disagree": 0}, "on_each_pair's_order": {"agree": 3, "disagree": 0}}, "PBE0-D3(BJ) against ωB97M-V": {"on_each_member's_sign": {"agree": 3, "disagree": 0}, "on_each_pair's_order": {"agree": 3, "disagree": 0}, "mean_difference": -0.0867, "mean_absolute_difference_as_percent_of_the_mean_size": 0.7, "mean_absolute_difference_in_changes_between_members_as_percent_of_their_mean_size": 12.5}, "r²SCAN-D4 against ωB97M-V": {"on_each_member's_sign": {"agree": 3, "disagree": 0}, "on_each_pair's_order": {"agree": 3, "disagree": 0}, "mean_difference": 0.0167, "mean_absolute_difference_as_percent_of_the_mean_size": 0.1, "mean_absolute_difference_in_changes_between_members_as_percent_of_their_mean_size": 16.7}, "B2GP-PLYP-D3(BJ) against ωB97M-V": {"on_each_member's_sign": {"agree": 3, "disagree": 0}, "on_each_pair's_order": {"agree": 3, "disagree": 0}, "mean_difference": -0.0433, "mean_absolute_difference_as_percent_of_the_mean_size": 0.4, "mean_absolute_difference_in_changes_between_members_as_percent_of_their_mean_size": 8.3}, "CCSD(T) against ωB97M-V": {"on_each_member's_sign": {"agree": 3, "disagree": 0}, "on_each_pair's_order": {"agree": 3, "disagree": 0}, "mean_difference": -0.0333, "mean_absolute_difference_as_percent_of_the_mean_size": 0.3, "mean_absolute_difference_in_changes_between_members_as_percent_of_their_mean_size": 8.3}}}, {"quantity": "the threshold at 0 K of dissociative attachment, with the electron on what remains, in eV", "methods_and_checks": ["A threshold is the least energy that an electron has to bring for the parts at rest, with no barrier or resonance calculated, and a negative one means that the step gives out energy. Single points in PySCF, in a triple-zeta basis with diffuse functions (quadruple zeta for CCSD(T)), on ωB97X-D3(BJ) structures, with a shared spin–orbit shift and, unless the value is vertical, zero-point energy. A member may never have been made. Each ion has the lowest form that any start reached. Other isomers weren't searched for, and may lie lower. Thresholds of attachment aren't checked against measurements."], "members": [{"member": "e⁻ + IrCl3 → IrCl2⁻ + Cl", "ωB97M-V": -0.7, "PBE0-D3(BJ)": -0.37, "r²SCAN-D4": -0.15, "B2GP-PLYP-D3(BJ)": -0.57, "CCSD(T)": -0.67}, {"member": "e⁻ + IrCl2Br → IrClBr⁻ + Cl", "ωB97M-V": -0.7, "PBE0-D3(BJ)": -0.36, "r²SCAN-D4": -0.14, "B2GP-PLYP-D3(BJ)": -0.52, "CCSD(T)": -0.64}, {"member": "e⁻ + IrClBr2 → IrBr2⁻ + Cl", "ωB97M-V": -0.76, "PBE0-D3(BJ)": -0.4, "r²SCAN-D4": -0.16, "B2GP-PLYP-D3(BJ)": -0.54, "CCSD(T)": -0.68}], "agreement": {"margin": 0.05, "all methods": {"on_each_member's_sign": {"agree": 3, "disagree": 0}, "on_each_pair's_order": {"agree": 0, "disagree": 0, "too_close_to_tell": 3}}, "PBE0-D3(BJ) against ωB97M-V": {"on_each_member's_sign": {"agree": 3, "disagree": 0}, "on_each_pair's_order": {"agree": 0, "disagree": 0, "too_close_to_tell": 3}, "mean_difference": 0.343, "mean_absolute_difference_as_percent_of_the_mean_size": 47.7, "mean_absolute_difference_in_changes_between_members_as_percent_of_their_mean_size": null}, "r²SCAN-D4 against ωB97M-V": {"on_each_member's_sign": {"agree": 3, "disagree": 0}, "on_each_pair's_order": {"agree": 0, "disagree": 0, "too_close_to_tell": 3}, "mean_difference": 0.57, "mean_absolute_difference_as_percent_of_the_mean_size": 79.2, "mean_absolute_difference_in_changes_between_members_as_percent_of_their_mean_size": null}, "B2GP-PLYP-D3(BJ) against ωB97M-V": {"on_each_member's_sign": {"agree": 3, "disagree": 0}, "on_each_pair's_order": {"agree": 0, "disagree": 0, "too_close_to_tell": 3}, "mean_difference": 0.177, "mean_absolute_difference_as_percent_of_the_mean_size": 24.5, "mean_absolute_difference_in_changes_between_members_as_percent_of_their_mean_size": null}, "CCSD(T) against ωB97M-V": {"on_each_member's_sign": {"agree": 3, "disagree": 0}, "on_each_pair's_order": {"agree": 0, "disagree": 0, "too_close_to_tell": 3}, "mean_difference": 0.0567, "mean_absolute_difference_as_percent_of_the_mean_size": 7.9, "mean_absolute_difference_in_changes_between_members_as_percent_of_their_mean_size": null}}}]}